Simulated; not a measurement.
{"formula": "La6Sn3O2", "space_group": "I4/mmm", "property": "surface energy and work function", "of": {"face": "(0 0 1)", "termination": "La, with Sn at 0.50 Å beneath it as cut"}, "method": {"name": "r²SCAN on a slab", "program": "dft", "known_error": "In our r²SCAN tests, work functions were 0.2 eV too low on average and up to 0.7 (37 faces of 16 crystals), and five elements' mean surface energies within 21% of measurement; compounds' are untested."}, "notes": ["The surface stress is rough: in our test on one face of a metal, it went from 0.8 to 1.9 N/m with the mesh and the thickness.", "The cut breaks 8.2 La–Sn (3.40 Å) bonds per nm², for the two new faces together.", "The slab is bare and stoichiometric. A learned potential (PET-OMat) chose its cut and starting positions, from which r²SCAN relaxed it. A reconstruction may have been missed, and no other thickness was tried.", "The values leave out spin–orbit coupling."], "values": {"surface_energy_J_per_m2": 0.54, "work_function_eV": 2.79, "tensile_surface_stress_averaged_over_directions_N_per_m": 0.5, "outer_atoms_move_out_from_slab_middle_A": {"La": -0.09}}, "structure": {"cell": {"a": 4.927, "c": 26.526}, "sites": [["La", "4e", 0, 0, 0.3046], ["La", "8g", 0, 0.5, 0.0818], ["Sn", "2a", 0, 0, 0], ["Sn", "4e", 0, 0, 0.1764], ["O", "4e", 0, 0, 0.3963]], "relaxed_in": "r²SCAN", "starting_structure": "a calculated one from the Alexandria database", "slab": {"atoms": 11, "thickness_A": 13.3, "surface_cell": {"a": 4.93, "b": 4.93, "gamma": 90.0}}}, "ground_state": {"method": "r²SCAN", "program": "dft", "energy_above_hull_meV_per_atom": 28, "magnetic_order": "none"}, "run_times": {"this_property": ["The learned potential PET-OMat, first guess at the structure, which DFT may not use (11 atoms): 8 s on 4 vCPUs (AMD EPYC).", "The learned potential PET-OMat, screening and relaxations of candidate slabs, 3 runs (at most 112 atoms): from 81 s (1 face) to 3.5 min (13 faces) on 16 vCPUs (AMD EPYC), summing to 6.3 min.", "r²SCAN relaxation in a fixed cell, 3 runs (cell with vacuum): from 10 s (11 atoms, 64 k-points, 4 steps) to 2.0 min (33 atoms, 24 k-points, 7 steps) on 16 vCPUs (AMD EPYC), summing to 3.9 min.", "r²SCAN single point (11 atoms, 121 k-points, cell with vacuum): 30 s on 4 vCPUs (AMD EPYC).", "r²SCAN single point, 5 runs: from 24 s (11 atoms, 605 k-points) to 93 s (33 atoms, 44 k-points, cell with vacuum) on 16 vCPUs, summing to 5.2 min.", "Together these used 4.1 vCPU-hours.", "These runs were for 3 cuts of its faces together."]}}